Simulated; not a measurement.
{"material": "ScCu₂Ga on SiGe(001)", "family": "metallic compounds on silicon and germanium", "design": {"semiconductor": "SiGe", "face": "(001)", "contact": "ScCu2Ga"}, "name": "ScCu₂Ga on SiGe(001)", "semiconductor": "SiGe", "semiconductor_face": "(001)", "contact": "ScCu2Ga", "contact_structure": "relaxed from COD 1524876", "contact_space_group": "Fm-3m", "spin": "none, so any magnetic order is left out", "terminating_element": null, "segregated_element": null, "method": "Periodic cells of alternating semiconductor and contact, each with two interfaces and its own orientation of the contact, which takes the strain. The learned potential PET-MAD chose each cell's endings and arrangement. Our DFT code then relaxed all but the semiconductor's middle in r²SCAN (PAW, 480 eV). A barrier joins r²SCAN's Fermi level to the bulk's HSE06 band edges through the electrostatic potential in that middle, with spin–orbit coupling in the valence edge. It and the interface energy are means of the cell's two interfaces. The interface energy is against the bulk semiconductor and the strained contact, whose strain energy is the learned potential's, at the chemical potentials given, which are in the middle of any range that is left free, and against the pure element for any added atoms. That with no reservoir has each cell at the potentials that favour it least, of those that the two crystals allow. A relaxation has settled once its forces are under 0.12 eV/Å and the next step promises under 0.03 eV, or once they are under 0.35 eV/Å and two steps have gained under 0.03 eV.", "check_against_measurements": {"summary": "This method failed its comparison with measurements on such contacts. Against published barriers of 12 compound contacts on Si and Ge, half of them sputtered nitrides and most with one reading, it was 0.30 eV off (root mean square). The difference between two contacts was 0.36 eV off, which is worse than the 0.26 eV of predicting none, and had the right sign in only 7 of 18 pairs that differ by 0.2 eV or more. Three of the nitrides, including the worst miss, had an amorphous layer at the interface, which the calculation lacks, but it fails without them too. SiGe and interface energies are unchecked. So these values are this method's, and aren't known to be a real contact's.", "properties": {}}, "notes": ["with one cell, the barrier is that of the arrangement found, and another search could give a different one", "every interface is clean and at 0 K; the search lets the outer 3 to 4 Å of each crystal mix, which for a reactive metal can take up most or all of the contact, as that may be only 11 Å thick", "the search is short and can miss the lowest arrangement, and the barriers have no image lowering or band bending", "the k-mesh is shifted to leave out the zone's centre, so states at a band's very edge aren't sampled; a negative barrier means that the Fermi level lies in the band, and its size is rough", "VASP supplied the band edges' small steps from the k-mesh to the true extrema, and the spin–orbit shift", "SiGe is an ordered crystal, which stands for the alloy with equal parts"], "electron_barrier_eV": 0.46, "hole_barrier_eV": 0.57, "hse06_band_gap_eV": 1.03, "interface_energy_J_per_m2": 0.46, "interface_energy_with_no_reservoir_J_per_m2": 0.93, "values_are": "means over the cells", "cells_without_a_result": 0, "barrier_standard_error_eV": 0.14, "barrier_standard_error_is": "from the 0.14 eV by which such a contact's cells usually scatter", "chemical_potentials_against_the_elements_eV": {"Si": 0.01, "Ge": 0.01, "Sc": -0.55, "Cu": -0.27, "Ga": -0.55}, "cells": [{"contact_face": "(100)", "contact_strains_percent": [1.1, 1.1], "area_angstrom2": 76.9, "formula": "Cu32Ga20Ge44Sc22Si40", "electron_barrier_eV": 0.46, "hole_barrier_eV": 0.57, "interface_energy_J_per_m2": 0.46, "rough_electron_barriers_at_the_semiconductors_upper_and_lower_faces_from_the_field_in_its_middle_eV": [0.39, 0.54], "k_mesh": [4, 4, 1], "largest_force_eV_per_angstrom": 0.089, "relaxation_settled": true, "thickest_mixed_layer_angstrom": 1.1, "contact_atoms": 74, "contact_atoms_over_3.6_angstrom_from_the_semiconductors": 50, "structure_from_the_learned_potential": {"lattice_angstrom": [[3.921, 7.841, 0.0], [-7.841, 3.921, 0.0], [-3.504, 0.274, 38.274]], "species": ["Ga", "Ga", "Ga", "Sc", "Ga", "Sc", "Sc", "Sc", "Cu", "Cu", "Cu", "Cu", "Cu", "Cu", "Cu", "Cu", "Sc", "Ga", "Ga", "Ga", "Ga", "Sc", "Sc", "Ge", "Sc", "Sc", "Ge", "Ge", "Ge", "Ge", "Si", "Si", "Si", "Si", "Si", "Ge", "Ge", "Ge", "Ge", "Ge", "Si", "Si", "Si", "Si", "Si", "Ge", "Ge", "Ge", "Ge", "Ge", "Si", "Si", "Si", "Si", "Si", "Ge", "Ge", "Ge", "Ge", "Ge", "Si", "Si", "Si", "Si", "Si", "Ge", "Ge", "Ge", "Ge", "Ge", "Si", "Si", "Si", "Si", "Si", "Ge", "Ge", "Ge", "Ge", "Ge", "Si", "Si", "Si", "Si", "Si", "Ge", "Ge", "Ge", "Ge", "Ge", "Si", "Si", "Si", "Si", "Si", "Ge", "Ge", "Ge", "Ge", "Ge", "Si", "Si", "Si", "Si", "Si", "Sc", "Ge", "Ge", "Ge", "Ge", "Sc", "Sc", "Sc", "Ga", "Ga", "Ga", "Ga", "Sc", "Cu", "Cu", "Cu", "Cu", "Cu", "Cu", "Cu", "Cu", "Sc", "Sc", "Sc", "Ga", "Sc", "Ga", "Ga", "Ga", "Cu", "Cu", "Cu", "Cu", "Cu", "Cu", "Cu", "Cu", "Sc", "Ga", "Sc", "Ga", "Sc", "Ga", "Sc", "Ga", "Cu", "Cu", "Cu", "Cu", "Cu", "Cu", "Cu", "Cu"], "cartesian_positions_angstrom": [[-2.045, 3.546, -15.719], [-0.081, 7.474, -15.714], [-3.967, 9.464, -15.571], [-2.912, 6.62, -15.579], [-5.981, 5.52, -15.415], [0.952, 4.745, -15.478], [-1.169, 0.532, -15.442], [-1.089, 10.227, -15.407], [-3.885, 4.497, -14.074], [-0.197, 2.713, -14.045], [-1.24, 5.15, -14.027], [-4.918, 7.524, -14.045], [-6.972, 3.581, -13.826], [-2.79, 2.137, -13.816], [2.609, 6.175, -13.401], [-2.816, 8.903, -13.245], [0.054, 7.536, -12.878], [-2.908, 6.44, -12.8], [-1.11, 0.772, -12.63], [0.769, 4.598, -12.592], [-4.95, 2.685, -12.557], [-5.951, 5.65, -12.309], [-2.037, 3.738, -11.744], [-4.697, 8.169, -11.568], [-3.774, 10.68, -10.928], [-2.039, 7.987, -10.625], [-0.125, 1.862, -10.484], [0.025, 6.006, -10.495], [0.046, 9.662, -10.436], [-3.84, 5.67, -10.435], [2.064, 5.901, -9.216], [-5.912, 5.866, -9.131], [-1.911, 5.775, -9.003], [-1.958, 1.928, -9.002], [-1.958, 9.903, -8.944], [1.97, 3.97, -7.756], [1.939, 7.764, -7.658], [-5.881, 3.995, -7.593], [-1.958, 7.844, -7.594], [-1.941, 3.865, -7.564], [0.011, 7.836, -6.239], [-3.922, 3.932, -6.218], [-3.959, 7.835, -6.272], [-0.033, 0.005, -6.244], [0.066, 3.919, -6.26], [-3.921, 1.96, -4.852], [-3.921, 5.881, -4.852], [-3.921, 9.802, -4.852], [0.0, 1.96, -4.852], [0.0, 5.881, -4.852], [1.96, 5.881, -3.465], [-1.96, 1.96, -3.465], [-1.96, 5.881, -3.465], [-1.96, 9.802, -3.465], [-5.881, 5.881, -3.465], [1.96, 7.841, -2.079], [-1.96, 3.921, -2.079], [-1.96, 7.841, -2.079], [-5.881, 3.921, -2.079], [1.96, 3.921, -2.079], [-3.921, 7.841, -0.693], [0.0, 0.0, -0.693], [0.0, 3.921, -0.693], [0.0, 7.841, -0.693], [-3.921, 3.921, -0.693], [-3.921, 9.802, 0.693], [0.0, 1.96, 0.693], [0.0, 5.881, 0.693], [-3.921, 1.96, 0.693], [-3.921, 5.881, 0.693], [-1.96, 5.881, 2.079], [-1.96, 9.802, 2.079], [-5.881, 5.881, 2.079], [1.96, 5.881, 2.079], [-1.96, 1.96, 2.079], [-1.96, 7.841, 3.465], [-5.881, 3.921, 3.465], [1.96, 3.921, 3.465], [1.96, 7.841, 3.465], [-1.96, 3.921, 3.465], [0.0, 3.921, 4.852], [0.0, 7.841, 4.852], [-3.921, 3.921, 4.852], [-3.921, 7.841, 4.852], [0.0, 0.0, 4.852], [0.005, 5.876, 6.253], [-3.919, 1.961, 6.233], [-3.936, 5.888, 6.248], [-3.916, 9.789, 6.232], [0.007, 1.964, 6.247], [-1.968, 1.958, 7.622], [1.979, 5.825, 7.623], [-1.954, 9.81, 7.625], [-5.883, 5.886, 7.654], [-1.976, 5.924, 7.649], [1.945, 7.804, 8.933], [-5.85, 3.906, 9.018], [-1.94, 3.927, 9.013], [1.918, 3.896, 9.071], [-1.93, 7.916, 9.078], [3.901, 7.848, 10.327], [-3.939, 3.892, 10.507], [0.157, 7.675, 10.524], [0.005, 4.044, 10.536], [-4.016, 7.814, 10.585], [-1.934, 5.968, 10.971], [-0.383, 1.985, 11.643], [-4.625, 9.898, 11.655], [-3.406, 1.859, 11.732], [-4.497, 5.69, 12.128], [-6.059, 3.457, 12.758], [0.554, 5.796, 12.853], [-3.566, 7.91, 13.556], [-2.452, 4.866, 13.632], [1.215, 2.778, 13.681], [-0.736, 8.779, 13.735], [3.21, 6.782, 13.966], [-1.671, 1.87, 14.0], [-4.69, 5.552, 14.871], [-4.035, 3.138, 14.86], [-1.391, 6.698, 14.956], [-0.424, 4.226, 14.97], [1.078, 7.406, 14.99], [-7.121, 4.602, 15.038], [2.096, 4.848, 15.087], [-2.516, 9.909, 15.186], [-2.6, 4.782, 16.552], [1.284, 2.8, 16.605], [-0.557, 8.785, 16.631], [-3.576, 7.747, 16.568], [3.221, 6.803, 16.698], [0.316, 5.796, 16.791], [-1.607, 1.879, 16.789], [-5.507, 3.854, 16.809], [0.319, 0.911, 18.211], [1.306, 7.791, 18.245], [-3.524, 2.882, 18.235], [-2.581, 9.707, 18.119], [2.262, 4.761, 18.149], [-0.662, 3.829, 18.199], [-1.628, 6.771, 18.15], [-4.532, 5.803, 18.168], [-3.577, 7.769, 19.614], [1.3, 2.838, 19.707], [0.342, 5.8, 19.728], [-2.585, 4.813, 19.713], [-5.547, 3.835, 19.694], [3.284, 6.8, 19.712], [-1.608, 1.879, 19.776], [-0.619, 8.773, 19.72], [-2.619, 9.708, 21.176], [2.35, 4.839, 21.1], [1.34, 7.775, 21.316], [-1.628, 6.828, 21.113], [-4.532, 5.792, 21.153], [0.284, 0.856, 21.356], [-0.676, 3.842, 21.292], [-3.544, 2.868, 21.339]]}, "structure_relaxed_in_r2scan": {"lattice_angstrom": [[3.921, 7.841, 0.0], [-7.841, 3.921, 0.0], [-3.514, 0.288, 38.287]], "species": ["Ga", "Ga", "Ga", "Sc", "Ga", "Sc", "Sc", "Sc", "Cu", "Cu", "Cu", "Cu", "Cu", "Cu", "Cu", "Cu", "Sc", "Ga", "Ga", "Ga", "Ga", "Sc", "Sc", "Ge", "Sc", "Sc", "Ge", "Ge", "Ge", "Ge", "Si", "Si", "Si", "Si", "Si", "Ge", "Ge", "Ge", "Ge", "Ge", "Si", "Si", "Si", "Si", "Si", "Ge", "Ge", "Ge", "Ge", "Ge", "Si", "Si", "Si", "Si", "Si", "Ge", "Ge", "Ge", "Ge", "Ge", "Si", "Si", "Si", "Si", "Si", "Ge", "Ge", "Ge", "Ge", "Ge", "Si", "Si", "Si", "Si", "Si", "Ge", "Ge", "Ge", "Ge", "Ge", "Si", "Si", "Si", "Si", "Si", "Ge", "Ge", "Ge", "Ge", "Ge", "Si", "Si", "Si", "Si", "Si", "Ge", "Ge", "Ge", "Ge", "Ge", "Si", "Si", "Si", "Si", "Si", "Sc", "Ge", "Ge", "Ge", "Ge", "Sc", "Sc", "Sc", "Ga", "Ga", "Ga", "Ga", "Sc", "Cu", "Cu", "Cu", "Cu", "Cu", "Cu", "Cu", "Cu", "Sc", "Sc", "Sc", "Ga", "Sc", "Ga", "Ga", "Ga", "Cu", "Cu", "Cu", "Cu", "Cu", "Cu", "Cu", "Cu", "Sc", "Ga", "Sc", "Ga", "Sc", "Ga", "Sc", "Ga", "Cu", "Cu", "Cu", "Cu", "Cu", "Cu", "Cu", "Cu"], "cartesian_positions_angstrom": [[-2.043, 3.544, -15.716], [-0.074, 7.46, -15.678], [-3.952, 9.461, -15.577], [-2.898, 6.612, -15.567], [-5.971, 5.518, -15.413], [0.963, 4.734, -15.453], [-1.154, 0.549, -15.427], [-1.075, 10.224, -15.38], [-3.864, 4.494, -14.063], [-0.214, 2.745, -14.015], [-1.234, 5.167, -14.042], [-4.892, 7.517, -14.053], [-6.969, 3.577, -13.833], [-2.779, 2.129, -13.808], [2.624, 6.195, -13.403], [-2.803, 8.905, -13.265], [0.079, 7.566, -12.792], [-2.887, 6.454, -12.779], [-1.086, 0.767, -12.621], [0.802, 4.636, -12.615], [-4.958, 2.679, -12.543], [-5.955, 5.649, -12.31], [-2.006, 3.736, -11.752], [-4.689, 8.187, -11.572], [-3.774, 10.671, -10.886], [-2.024, 7.953, -10.594], [-0.137, 1.841, -10.474], [-0.031, 5.936, -10.502], [0.03, 9.66, -10.429], [-3.824, 5.652, -10.442], [2.014, 5.906, -9.216], [-5.908, 5.861, -9.144], [-1.917, 5.767, -8.958], [-1.971, 1.931, -8.994], [-1.956, 9.892, -8.916], [1.96, 3.969, -7.766], [1.921, 7.763, -7.657], [-5.882, 4.0, -7.592], [-1.957, 7.848, -7.577], [-1.952, 3.85, -7.551], [0.009, 7.839, -6.226], [-3.926, 3.929, -6.211], [-3.965, 7.829, -6.272], [-0.039, 0.01, -6.249], [0.057, 3.918, -6.255], [-3.921, 1.96, -4.852], [-3.921, 5.881, -4.852], [-3.921, 9.802, -4.852], [0.0, 1.96, -4.852], [0.0, 5.881, -4.852], [1.96, 5.881, -3.465], [-1.96, 1.96, -3.465], [-1.96, 5.881, -3.465], [-1.96, 9.802, -3.465], [-5.881, 5.881, -3.465], [1.96, 7.841, -2.079], [-1.96, 3.921, -2.079], [-1.96, 7.841, -2.079], [-5.881, 3.921, -2.079], [1.96, 3.921, -2.079], [-3.921, 7.841, -0.693], [0.0, 0.0, -0.693], [0.0, 3.921, -0.693], [0.0, 7.841, -0.693], [-3.921, 3.921, -0.693], [-3.921, 9.802, 0.693], [0.0, 1.96, 0.693], [0.0, 5.881, 0.693], [-3.921, 1.96, 0.693], [-3.921, 5.881, 0.693], [-1.96, 5.881, 2.079], [-1.96, 9.802, 2.079], [-5.881, 5.881, 2.079], [1.96, 5.881, 2.079], [-1.96, 1.96, 2.079], [-1.96, 7.841, 3.465], [-5.881, 3.921, 3.465], [1.96, 3.921, 3.465], [1.96, 7.841, 3.465], [-1.96, 3.921, 3.465], [0.0, 3.921, 4.852], [0.0, 7.841, 4.852], [-3.921, 3.921, 4.852], [-3.921, 7.841, 4.852], [0.0, 0.0, 4.852], [0.01, 5.877, 6.256], [-3.919, 1.961, 6.227], [-3.925, 5.886, 6.247], [-3.92, 9.79, 6.227], [0.006, 1.965, 6.242], [-1.971, 1.945, 7.612], [1.988, 5.841, 7.624], [-1.957, 9.799, 7.605], [-5.878, 5.888, 7.638], [-1.966, 5.912, 7.645], [1.933, 7.816, 8.958], [-5.848, 3.896, 8.98], [-1.897, 3.903, 9.007], [1.961, 3.9, 9.061], [-1.914, 7.908, 9.062], [3.924, 7.825, 10.31], [-3.968, 3.918, 10.484], [0.113, 7.705, 10.53], [0.061, 4.023, 10.542], [-3.977, 7.83, 10.568], [-1.937, 5.909, 10.925], [-0.294, 1.956, 11.648], [-4.7, 9.906, 11.642], [-3.483, 1.899, 11.74], [-4.521, 5.723, 12.067], [-6.057, 3.454, 12.797], [0.524, 5.798, 12.833], [-3.564, 7.907, 13.52], [-2.459, 4.884, 13.634], [1.231, 2.832, 13.704], [-0.761, 8.768, 13.734], [3.194, 6.783, 13.943], [-1.7, 1.866, 13.908], [-4.717, 5.514, 14.806], [-4.03, 3.132, 14.864], [-1.411, 6.699, 14.989], [-0.436, 4.22, 15.003], [1.064, 7.404, 14.989], [-7.152, 4.611, 15.038], [2.092, 4.865, 15.083], [-2.523, 9.918, 15.178], [-2.628, 4.807, 16.553], [1.321, 2.797, 16.589], [-0.558, 8.798, 16.609], [-3.564, 7.772, 16.581], [3.214, 6.791, 16.681], [0.316, 5.802, 16.805], [-1.61, 1.891, 16.736], [-5.511, 3.856, 16.802], [0.32, 0.905, 18.176], [1.3, 7.79, 18.24], [-3.532, 2.889, 18.222], [-2.586, 9.701, 18.119], [2.268, 4.762, 18.184], [-0.657, 3.836, 18.171], [-1.626, 6.799, 18.161], [-4.535, 5.817, 18.202], [-3.572, 7.77, 19.662], [1.3, 2.836, 19.715], [0.329, 5.799, 19.744], [-2.582, 4.805, 19.71], [-5.556, 3.838, 19.697], [3.277, 6.817, 19.709], [-1.605, 1.886, 19.746], [-0.621, 8.782, 19.725], [-2.62, 9.738, 21.19], [2.345, 4.862, 21.124], [1.352, 7.797, 21.332], [-1.619, 6.839, 21.149], [-4.534, 5.758, 21.169], [0.26, 0.866, 21.374], [-0.686, 3.823, 21.318], [-3.53, 2.882, 21.336]]}}], "notes_on_the_results": {"notes": ["the search could add or remove atoms at the chemical potentials given, as if from a reservoir, and the interface energy includes what that gained; had the two crystals been their only source, with pure elements left over, the same cells would give 0.93 J/m², or less if those elements reacted in turn"]}, "run_times": ["structure search with the learned potential PET-MAD (158 atoms): 606 s on 16 vCPUs (AMD EPYC).", "r²SCAN relaxation in our DFT code (158 atoms): 268 s on 16 vCPUs (Intel Xeon).", "r²SCAN single point in our DFT code (158 atoms): 782 s on 60 vCPUs (Intel Xeon)."]}